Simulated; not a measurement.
{"formula": "SrRh6Sn3Sb", "space_group": "P-6m2", "property": "plasma frequency and Fermi velocity", "method": {"name": "r²SCAN", "program": "The DFT code and BoltzTraP2 26.3.1", "known_error": "In our tests on 28 metals, its plasma frequencies missed the measured ones by 13% in the median and were mostly too high, most of all in the magnets Fe and FeSn, at 1.7 and 2.6 times the measured."}, "notes": ["BoltzTraP2 interpolated the bands from 108 irreducible k-points. The sums over the Fermi surface are at 300 K, without spin–orbit coupling. The plasma frequency is Drude's, unscreened. All electrons are taken to have one mean free path λ, which isn't calculated. Correlations that make electrons heavier are left out."], "structure": {"cell": {"a": 7.587, "c": 4.074}, "sites": [["Sr", "1a", 0, 0, 0], ["Rh", "3j", 0.532, 0.468, 0], ["Rh", "3k", 0.2051, 0.7949, 0.5], ["Sn", "3k", 0.8037, 0.1963, 0.5], ["Sb", "1c", "1/3", "2/3", 0]], "relaxed_in": "r²SCAN", "starting_structure": "a calculated one, made by putting other elements into a structure from the Materials Project or the Crystallography Open Database and relaxing it with the learned potential PET-OMat"}, "values": {"plasma_frequency_eV": 3.3, "rms_fermi_velocity_1e5_m_per_s": 4.69, "resistivity_times_mean_free_path_1e-16_ohm_m2": 21.8, "lowest_plasma_frequency_eV": 2.99, "highest_plasma_frequency_eV": 3.45, "resistivity_times_mean_free_path_along_best_axis_1e-16_ohm_m2": 20.3, "resistivity_times_mean_free_path_along_worst_axis_1e-16_ohm_m2": 25.5}, "ground_state": {"method": "r²SCAN", "program": "dft", "energy_above_hull_meV_per_atom": 0, "magnetic_order": "none"}, "notes_on_the_results": {"notes": ["The plasma frequency is 3.45 eV in the ab plane and 2.99 along c, with a root mean square of 3.30. On their own k-mesh, these sums have 0.35 states per eV and atom at the Fermi level.", "The resistivity times λ is 20.3 × 10⁻¹⁶ Ω m² in the ab plane and 25.5 along c, with a harmonic mean of 21.8."]}, "run_times": {"this_property": ["r²SCAN single point with band energies (11 atoms, 270 k-points, bands at 49 k-points): 38 s on 4 vCPUs (AMD EPYC).", "r²SCAN single point with band energies, 2 runs (11 atoms, 270 k-points): 15 s (bands at 108 k-points) and 36 s (bands at 320 k-points) on 16 vCPUs (AMD EPYC).", "BoltzTraP2, band interpolation and Boltzmann transport, 2 runs (11 atoms, 6 bands): 4 s (49 irreducible k-points) and 4 s (108 irreducible k-points) on 4 vCPUs (AMD EPYC).", "Together these used 17 vCPU-minutes."]}}